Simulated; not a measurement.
{"formula": "Cu2MgO4", "space_group": "I4_1/a", "property": "surface energy and band edges", "of": {"face": "(1 0 1)", "terminations": ["half a plane of O, with MgO at 0.21 Å beneath it as cut", "half a plane of O, with O at 0.51 Å and Cu3O2 at 1.53 Å beneath it as cut"]}, "method": {"name": "r²SCAN on a slab, with HSE06 for the band edges that are marked so", "program": "dft", "known_error": "We haven't tested such a face's values against measurement."}, "notes": ["The surface stress is rough: in our test on one face of a metal, it went from 0.8 to 1.9 N/m with the mesh and the thickness.", "The cut leaves half of one plane on each side, and a face that ends in a whole plane can have very different values.", "The cut breaks 17.3 Mg–O (2.19 to 2.33 Å) and 6.9 Cu–O (1.82 to 1.83 Å) bonds per nm², for the two new faces together.", "The slab's two sides differ, so its energy and stress are their means, and any pair of numbers is in the order of the terminations.", "The slab is bare and stoichiometric. A learned potential (PET-OMat) chose its cut and starting positions, from which r²SCAN relaxed it, with its middle held. A reconstruction may have been missed.", "The remaining notes are on the crystal's structure and ground state.", "In our tests on oxides and fluorides of Cu or Ag that is beyond divalent, the gap in r²SCAN was typically 45 to 65% narrower than HSE06's, which may itself be too wide."], "caution": "Some of these results are doubtful; see the notes after them.", "structure": {"origin_choice": 2, "cell": {"a": 5.368, "c": 9.313}, "sites": [["Cu", "8c", 0, 0, 0], ["Mg", "4b", 0, 0.25, 0.625], ["O", "16f", 0.1569, 0.0468, 0.8272]], "relaxed_in": "r²SCAN", "starting_structure": "a calculated one from the Materials Project", "slab": {"atoms": 140, "thickness_A": 23.3, "surface_cell": {"a": 6.01, "b": 9.68, "gamma": 97.2}}}, "values": {"mean_surface_energy_J_per_m2": 1.71, "ionisation_energy_eV": null, "electron_affinity_eV": null, "mean_tensile_surface_stress_averaged_over_directions_N_per_m": 0.3, "outer_atoms_move_out_from_slab_middle_A": [{"O": -0.11}, {"O": -0.21}]}, "ground_state": {"method": "r²SCAN", "program": "dft", "energy_above_hull_meV_per_atom": 12, "magnetic_order": "none"}, "notes_on_the_results": {"notes": ["Once relaxed, the slab seems to have an electric field inside, which tilts its levels from one face to the other. So its levels are unreliable, and aren't given as values.", "Relaxing forms new Cu–O bonds of 1.84 Å in place of severed ones.", "It moves O atoms by up to 1.8 Å, so the values are of a face that has rearranged, and may no longer end as it was cut.", "The slab has next to no gap, because its faces have states of their own or charge passes between them. Moments or a larger reconstruction could open a gap and lower the energy.", "Another cut of this face, which the learned potential puts about as low or lower, wasn't calculated to the end or failed a check.", "The remaining notes are on the crystal's structure and ground state.", "The crystal's relaxation moved far from the starting structure."]}, "run_times": {"this_property": ["The learned potential PET-OMat, first guess at the structure, which DFT may not use (14 atoms): 7 s on 4 vCPUs (Intel Xeon).", "The learned potential PET-OMat, screening and relaxations of candidate slabs, 3 runs (at most 128 atoms): from 2.0 min (1 face) to 10 min (12 faces) on 16 vCPUs, summing to 15 min.", "r²SCAN single point, 22 runs: from 10 s (28 atoms, 120 k-points) to 17 min (112 atoms, 54 k-points, cell with vacuum) on 16 vCPUs, summing to 94 min.", "r²SCAN single point, 2 runs (14 atoms): 40 s (225 k-points) and 48 s (240 k-points) on 4 vCPUs (Intel Xeon).", "r²SCAN relaxation in a fixed cell, 9 runs (cell with vacuum): from 86 s (84 atoms, 24 k-points, 5 steps) to 16 min (140 atoms, 24 k-points, 8 steps) on 16 vCPUs, summing to 43 min.", "r²SCAN single point with band energies, 2 runs (54 k-points, bands at 17 k-points, cell with vacuum): 4.0 min (112 atoms) and 17 min (140 atoms) on 16 vCPUs.", "r²SCAN single point with band energies, 2 runs (14 atoms, bands at 1 k-point): 12 s (5×5×5 k-mesh) and 13 s (128 k-points) on 4 vCPUs (Intel Xeon).", "HSE06 single point with band energies (14 atoms, 5×5×5 k-mesh, bands at 1 k-point): 34 s on 16 vCPUs (Intel Xeon).", "HSE06 single point, 3 runs (cell with vacuum): from 17 min (84 atoms, 8 k-points) to 20 min (84 atoms, 12 k-points) on 16 vCPUs (Intel Xeon), summing to 55 min.", "Together these used 61 vCPU-hours.", "These runs were for 5 cuts of its faces together."]}}